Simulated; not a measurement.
{"step": "BO* → B* + O*", "face": "θ-CuAl₂(001)", "about": "Part of a survey of atoms and small clusters of C, B, Si and P, some with N or O, which a precursor or co-reactant might leave in the thermal atomic layer deposition of CuAl2 on itself. The slab was cut from the crystal at rev-vdW-DF2's lattice (a = 6.044, c = 4.870 Å), and is 7.1 Å thick, with its lowest 55% of atoms held and Al outermost. In rev-vdW-DF2 it had the lowest surface energy of 29 endings of 9 low-index faces that aren't polar, each in its smallest cell, at chemical potentials midway between those of the film's equilibria with its two neighbouring solids. In rev-vdW-DF2's tests of this slab with Cl, CO and an adatom, a finer k-mesh than the energies' moved an energy of adsorption by up to 0.07 eV (5.8%), a wider cell (where the site was the same) by 0.02 eV (1.8%), and more held layers by 0.10 eV (8.0%), where the percentages are of those energies' mean size. The film is taken to be this form of the crystal, though it may grow in another, or be amorphous.", "method": "Plane-wave PAW DFT in our DFT code. rev-vdW-DF2 made the structures and vibrations, from starts that learned potentials proposed, and r²SCAN+rVV10, optB88-vdW and RPBE are single points on those structures. optB88-vdW is close kin to rev-vdW-DF2, so their agreement shows little, and RPBE has no dispersion, so it binds large fragments too weakly. A star marks what is adsorbed. Each fragment is alone in its cell on a clean face, where a film that grows is crowded and rough. Energies are electronic, with no zero-point energy unless they say so. The slab is Al64Cu24, with its lowest 48 atoms held, in a cell of 1.46 nm² by 22.5 Å, with a dipole correction. Its k-mesh is 3×3 for structures and 3×3 for energies, which are extrapolated from a Gaussian smearing of 0.2 eV. Each energy had a search for lower electronic states. rev-vdW-DF2's also tested for a magnet, and the other methods have spin only where it found one. Wavenumbers are with the slab held still, so by the reduced mass the stretch of a bond to one of its atoms is too low, by up to about half where that atom is much the lighter. Reactants and products are each at their lowest found, and apart, from runs that aren't among those timed here. Atoms count as bonded within 1.22 times the sum of their covalent radii plus 0.1 Å, and hollows of different stacking aren't told apart.", "search": "The learned potential PET-MAD began 18 scans and 40 guesses with the bonds half made, and refined the lowest, which it also tried at 24 other places. Another learned potential climbed from 32 copies of the lowest tops. DFT tried 1 of the lowest paths, and a lower one may exist. Moves between sites and conformers are taken to be faster than the step. One calculator jumped between all these structures, which is the likely cause of any warning on its trajectory's energy.", "known_errors": ["Against 15 barriers of small molecules on Ru, Rh, Ir and NiAl, derived from measurements (three are those of functionals that match molecular beams, one of them RPBE), the mean absolute error was 0.41 eV (46% of the mean size) in rev-vdW-DF2, 0.50 (55%) in r²SCAN+rVV10, 0.35 (39%) in optB88-vdW and 0.16 (18%) in RPBE. On average rev-vdW-DF2 put the 7 from the gas 0.56 eV (77%) too low, the 5 splittings on the surface 0.29 eV (31%) too low and the 3 recombinations 0.28 eV (22%) too high. In rev-vdW-DF2, 29 differences between them of over 0.2 eV (0.87 on average) were 58% off, and 86% had the right sign. So rev-vdW-DF2 missed our pass mark (0.2 eV and 25%, with differences under 50% off and 85% right in sign). RPBE met it. Trends between faces are barely tested. No measured case had a halogen, a precursor or a large ligand, or was on Mo or a silicide.", "No measured case had B, Si, P, a bare cluster or a C–C scission, and the error in an energy of formation grows with each atom.", "A random 162 steps were searched again on PET-MAD alone, about three times as hard and from another seed. In rev-vdW-DF2 its top was over 0.1 eV lower (about 14% of a typical barrier) in 24, and that much higher in 11. Only 10 of the lower ones were converged saddles that lead to the products, and those were at most 0.5 eV lower.", "As a test of the program alone, VASP made r²SCAN+rVV10 single points on the same structures for 1099 steps of smaller fragments without spin. Its barriers differed from our DFT code's by a mean 0.004 eV (0.6% of their mean size), and by at most 0.03."], "outcome": "The top is a saddle that was converged on DFT's forces, with a negative curvature along its mode. DFT relaxations from its two sides gave the structures before and after it. Those could stop at 0.05 eV/Å, so either may be a shelf and no true minimum.", "top_above_the_reactants_eV": {"rev-vdW-DF2": 0.71, "r²SCAN+rVV10": 0.55, "optB88-vdW": 0.77, "RPBE": 0.78, "range": "0.23 eV, 33% of their mean size (0.22 eV without RPBE)"}, "reaction_energy_eV": {"rev-vdW-DF2": -0.71, "r²SCAN+rVV10": -0.74, "optB88-vdW": -0.74, "RPBE": -0.73, "range": "0.03 eV, 4% of their mean size (0.03 eV without RPBE)", "signs": "agree"}, "rates": {"about": "By transition-state theory, at kT/h over the highest in free energy of the top and the two sides, with no tunnelling, diffusion or count of equivalent paths. Where two fragments meet, a constant is per site, and is to be multiplied by both coverages. The adsorbate's atoms vibrate harmonically on a rigid slab, with imaginary modes and those under 50 cm⁻¹ raised to that, which understates the entropy of what is loosely bound.", "°C": [200, 300, 400], "forward": {"rev-vdW-DF2_zero_point_change_to_the_top_eV": -0.03, "rev-vdW-DF2_prefactor_over_the_top_at_300_°C_per_s": "3.2e+12", "log10_rate_constant_per_s": {"rev-vdW-DF2": [5.3, 6.6, 7.4], "r²SCAN+rVV10": [6.9, 7.9, 8.6], "optB88-vdW": [4.6, 6.0, 7.0], "RPBE": [4.5, 5.9, 6.9], "range": [2.4, 2.0, 1.7], "range_without_RPBE": [2.3, 1.9, 1.6]}}, "backward": {"rev-vdW-DF2_zero_point_change_to_the_top_eV": -0.02, "rev-vdW-DF2_prefactor_over_the_top_at_300_°C_per_s": "6.3e+12", "log10_rate_constant_per_s": {"rev-vdW-DF2": [-2.2, 0.5, 2.3], "r²SCAN+rVV10": [-0.8, 1.6, 3.2], "optB88-vdW": [-3.1, -0.3, 1.6], "RPBE": [-3.1, -0.3, 1.6], "range": [2.3, 1.9, 1.6], "range_without_RPBE": [2.3, 1.9, 1.6]}}}, "in_rev-vdW-DF2": {"apart": {"BO*": "B to 3 Al; O to 1 Al", "B*": "B to 4 Al and 1 Cu", "O*": "O to 3 Al"}, "along_the_path": {"before": {"eV_against_the_top_on_the_structures_mesh": -0.64, "parting_B1–O2_Å": 1.49, "bonded": "B to 4 Al and 2 Cu; O to 2 Al"}, "top": {"eV_against_the_top_on_the_structures_mesh": 0.0, "parting_B1–O2_Å": 2.25, "bonded": "B to 4 Al and 2 Cu; O to 2 Al"}, "after": {"eV_against_the_top_on_the_structures_mesh": -1.25, "parting_B1–O2_Å": 2.95, "bonded": "B to 4 Al and 2 Cu; O to 3 Al"}}, "at_the_top": {"bonds_to_the_slab_Å": {"B1–Cu(s)": [2.1, 2.1], "B1–Al(s)": [2.1, 2.16, 2.31, 2.32], "O2–Al(s)": [1.77, 1.77]}, "bader_charge_e": -3.13, "bader_charges_e": {"B1": -1.57, "O2": -1.56}, "work_function_eV": {"clean": 4.06, "with_it": 4.15}, "d_band_centre_of_the_bonded_atoms_when_clean_eV": -3.8, "largest_move_of_a_slab_atom_Å": 0.71, "wavenumbers_cm-1": "170i 374 448 477 520 584", "structure_Å": "B1 0.00 0.00 -0.36; O2 1.18 -1.18 1.16; Al(s) 0.27 -0.27 -2.48; Cu(s) -1.77 -1.01 -0.86; Cu(s) 1.01 1.77 -0.87; Al(s) -1.45 1.45 0.09; Al(s) 0.18 -2.25 0.17; Al(s) 2.25 -0.17 0.17"}}, "run_times": ["a search for a fragment's poses with the learned potential PET-MAD (90 atoms): 277 s on 16 vCPUs (Intel Xeon).", "a search for a step's saddles with the learned potential PET-MAD (90 atoms): 493 s on 16 vCPUs (Intel Xeon).", "rev-vdW-DF2 search for a saddle and its ends in our DFT code, with the learned potential PET-MAD choosing the steps (90 atoms): 553 s on 16 vCPUs (AMD EPYC).", "rev-vdW-DF2 relaxation of a slab in our DFT code (88 atoms): 45 s on 16 vCPUs (AMD EPYC).", "rev-vdW-DF2 single point on a slab in our DFT code, with a search for lower electronic states, 3 runs (88 to 90 atoms): 23 to 274 s each on 16 vCPUs (AMD EPYC).", "r²SCAN+rVV10 single point on a slab in our DFT code, with a search for lower electronic states, 2 runs (88 to 90 atoms): 96 to 123 s each on 16 vCPUs (AMD EPYC).", "optB88-vdW single point on a slab in our DFT code, with a search for lower electronic states, 2 runs (88 to 90 atoms): 29 to 42 s each on 16 vCPUs (AMD EPYC).", "RPBE single point on a slab in our DFT code, with a search for lower electronic states, 2 runs (88 to 90 atoms): 28 to 32 s each on 16 vCPUs (AMD EPYC).", "searches for saddles and their ends with a learned potential, and not DFT (90 atoms): 15 s on one shared H100.", "rev-vdW-DF2 force constants of an adsorbate by finite differences in our DFT code (90 atoms): 280 s on 16 vCPUs (AMD EPYC)."]}